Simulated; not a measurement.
{"formula": "SrHf(BO3)2", "space_group": "R-3", "property": "refractive index and optical absorption", "method": {"name": "r²SCAN by independent particles, moved to HSE06's gap, without excitons, local fields, phonons or spin–orbit coupling", "program": "dft", "known_error": "In our tests on 54 crystals with direct gaps over 1.2 eV, it missed the refractive index measured below the gap by 3% on average, while Abbe numbers were about a quarter too high, and absorption near the edge was often only half the measured."}, "notes": ["The onsets share the error of HSE06's gap. In our tests on 19 crystals other than halides to which it gave over 6 eV, HSE06 missed the measured gap, mostly an edge of absorption, by 0.65 eV on average, and was usually too narrow.", "Coordinates of k are in the reciprocal axes of the conventional cell.", "The remaining notes are on the crystal's structure and ground state.", "The gap in r²SCAN is typically 20 to 30% too narrow, by our tests."], "structure": {"cell": {"a": 5.033, "c": 16.597}, "sites": [["Sr", "3a", 0, 0, 0], ["Hf", "3b", 0, 0, 0.5], ["B", "6c", 0, 0, 0.2395], ["O", "18f", 0.0361, 0.4272, 0.9075]], "relaxed_in": "r²SCAN", "starting_structure": "a calculated one, made by putting other elements into a structure from the Materials Project or the Crystallography Open Database and relaxing it with the learned potential PET-OMat"}, "values": {"refractive_index_at_long_wavelengths": 1.74, "electronic_permittivity": 3.02, "refractive_index_at_589_nm": 1.76, "refractive_index_at_589_nm_by_polarisation": {"across c": 1.78, "along c": 1.71}, "birefringence_at_long_wavelengths": 0.07, "birefringence_at_589_nm": 0.073, "abbe_number": 61, "onset_of_direct_absorption_at_1_per_μm_eV": 7.2, "onset_above_band_gap_eV": 0.11, "onset_of_direct_absorption_at_10_per_μm_eV": 7.58, "direct_absorption_at_589_nm_per_μm": 0, "efficiency_of_an_ideal_solar_cell_0.5_μm_thick_by_direct_absorption_percent": 0.0}, "ground_state": {"method": "r²SCAN", "program": "dft", "energy_above_hull_meV_per_atom": 0, "magnetic_order": "none"}, "notes_on_the_results": {"notes": ["Every transition is moved up by 1.25 eV, which makes the least direct gap 7.17 eV, as in HSE06. The band gap in HSE06 is 7.09 eV, and without phonons nothing is absorbed between the two.", "The transition across r²SCAN's least direct gap, at the zone-boundary point k = (0, 0.5, 1), is weak: its Kane energy 2|p|²/m is 0.43 eV, as a mean over polarisations (0.42 across c and 0.46 along c). The first transition at that point whose mean Kane energy is 1 eV or more lies 0.55 eV higher.", "The polarisations' onsets lie close together: their spread, from where one reaches 1 per μm to where all do, is 0.01 eV.", "Up to 14 eV, the mean ε₂, smoothed, has 5 peaks, of which the lowest in energy and the most prominent are 2.5 at 7.9 eV, 4.6 at 8.7 eV, 3.2 at 11.0 eV and 3.1 at 13.0 eV."]}, "run_times": {"this_property": ["HSE06 single point with band energies (10 atoms, 50 k-points, bands at 2 k-points): 10 s on 16 vCPUs (AMD EPYC).", "r²SCAN single point with independent-particle optics, 2 runs (10 atoms, 196 k-points): 10 s (1 k-point for the optics, 30 empty bands) and 90 s (40 empty bands) on 4 vCPUs (AMD EPYC).", "Together these used 9.3 vCPU-minutes."]}}